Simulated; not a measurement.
{"formula": "ZnCr2S4", "space_group": "Fd-3m", "property": "phonon spectrum", "method": {"name": "harmonic phonons by finite displacements in r²SCAN", "program": "The DFT code for the forces and phonopy 4.13 for the interpolation, with our own scripts for the force constants and sums", "known_error": "In our tests of r²SCAN on magnetic insulators, mostly with a U, the highest optical frequency at Γ, without any longitudinal shift, was typically 1% from the measured one and at worst 35% (17 crystals), and the entropy, which lacks the spins' part, up to 22% too low (4)."}, "notes": ["The force constants are from frozen waves at 3 distinct wavevectors, on a superlattice that is at least 14 Å across.", "The LO–TO splitting is from Born charges and ε∞ found by perturbation theory with PBEsol+U, on the crystal as relaxed in PBEsol+U, with a U of 2.8 eV on Cr, so the longitudinal modes and the highest frequency are less sure than the rest.", "The sums over the modes are given whether or not the crystal survives to each temperature, and leave out anharmonicity, thermal expansion and the spins' part.", "An instability between the calculated wavevectors could be missed, as could a weak one to a uniform strain.", "The Debye temperature is that of a Debye spectrum with the same mean frequency, and can lie far from the usual one, which rests on the sound waves.", "The dispersion's lines are in the reciprocal axes of the conventional cell, and run from Γ up to the wave that doubles the primitive cell. A point with * is interpolated, which is least sure for the lowest branches, and can make a real mode imaginary. At ζ = 0 the longitudinal modes have their shift for that direction.", "The remaining notes are on the crystal's structure and ground state.", "r²SCAN can choose the wrong magnetic order, or give one to a crystal that really has none."], "caution": "The crystal's structure or ground state is in some doubt; see the notes after the results.", "structure": {"origin_choice": 2, "cell": {"a": 10.004}, "sites": [["Zn", "8a", 0.125, 0.125, 0.125], ["Cr", "16d", 0.5, 0.5, 0.5], ["S", "32e", 0.2596, 0.2596, 0.2596]], "relaxed_in": "r²SCAN", "starting_structure": "a measured one from the Crystallography Open Database"}, "values": {"has_imaginary_modes": false, "highest_frequency_cm-1": 399, "optical_frequencies_at_gamma_cm-1": [130, 130, 130, 132, 132, 132, 140, 140, 140, 212, 212, 245, 245, 245, 253, 253, 253, 257, 257, 291, 291, 291, 306, 306, 306, 310, 310, 310, 329, 329, 329, 344, 344, 344, 370, 370, 370, 378, 386], "frequencies_at_zone_boundary_cm-1": {"L": [78, 78, 99, 99, 128, 129, 129, 130, 140, 176, 184, 184, 185, 185, 188, 232, 232, 259, 259, 261, 273, 285, 285, 289, 289, 292, 305, 305, 307, 307, 326, 326, 331, 333, 343, 343, 355, 355, 360, 371, 379, 399], "X": [95, 95, 113, 113, 127, 127, 132, 132, 177, 177, 178, 178, 181, 181, 194, 194, 239, 239, 259, 259, 289, 289, 289, 289, 290, 290, 303, 303, 308, 308, 327, 327, 338, 338, 345, 345, 359, 359, 364, 364, 370, 370]}, "dispersion_cm-1": {"(ζ, 0, 0)": {"ζ = 0": [0, 0, 0, 130, 130, 132, 132, 132, 132, 140, 140, 140, 212, 212, 245, 245, 245, 253, 253, 255, 257, 257, 291, 291, 291, 306, 306, 306, 310, 310, 310, 329, 329, 344, 344, 344, 345, 370, 370, 378, 381, 386], "ζ = 1/2*": [60, 60, 98, 122, 122, 126, 132, 132, 136, 153, 153, 153, 200, 209, 225, 225, 242, 253, 258, 269, 269, 269, 271, 295, 295, 303, 304, 304, 305, 306, 321, 329, 329, 342, 342, 347, 355, 366, 366, 371, 372, 388], "ζ = 1": [95, 95, 113, 113, 127, 127, 132, 132, 177, 177, 178, 178, 181, 181, 194, 194, 239, 239, 259, 259, 289, 289, 289, 289, 290, 290, 303, 303, 308, 308, 327, 327, 338, 338, 345, 345, 359, 359, 364, 364, 370, 370]}, "(ζ, ζ, 0)": {"ζ = 0": [0, 0, 0, 130, 130, 132, 132, 132, 132, 140, 140, 140, 212, 212, 245, 245, 245, 253, 253, 255, 257, 257, 291, 291, 291, 306, 306, 306, 310, 310, 310, 329, 329, 344, 344, 344, 345, 370, 370, 378, 381, 386], "ζ = 1/2*": [73, 85, 105, 119, 126, 126, 127, 138, 146, 146, 156, 180, 185, 206, 221, 223, 225, 254, 260, 260, 267, 280, 286, 289, 295, 300, 300, 304, 308, 309, 325, 326, 329, 338, 346, 351, 352, 355, 360, 374, 374, 391], "ζ = 1": [95, 95, 113, 113, 127, 127, 132, 132, 177, 177, 178, 178, 181, 181, 194, 194, 239, 239, 259, 259, 289, 289, 289, 289, 290, 290, 303, 303, 308, 308, 327, 327, 338, 338, 345, 345, 359, 359, 364, 364, 370, 370]}, "(ζ, ζ, ζ)": {"ζ = 0": [0, 0, 0, 130, 130, 132, 132, 132, 132, 140, 140, 140, 212, 212, 245, 245, 245, 253, 253, 255, 257, 257, 291, 291, 291, 306, 306, 306, 310, 310, 310, 329, 329, 344, 344, 344, 345, 370, 370, 378, 381, 386], "ζ = 1/4*": [46, 46, 93, 118, 118, 130, 130, 131, 135, 141, 157, 157, 205, 205, 235, 235, 236, 252, 257, 257, 270, 270, 280, 295, 295, 300, 303, 303, 308, 308, 315, 327, 327, 343, 344, 344, 356, 363, 363, 372, 379, 394], "ζ = 1/2": [78, 78, 99, 99, 128, 129, 129, 130, 140, 176, 184, 184, 185, 185, 188, 232, 232, 259, 259, 261, 273, 285, 285, 289, 289, 292, 305, 305, 307, 307, 326, 326, 331, 333, 343, 343, 355, 355, 360, 371, 379, 399]}}, "density_of_states": {"bin_width_cm-1": 20, "percent_of_modes": [0, 0, 1, 1, 2, 5, 11, 3, 4, 4, 4, 4, 5, 6, 10, 11, 8, 10, 8, 2]}, "mean_frequency_cm-1": 250, "mean_frequency_by_element_cm-1": {"Zn": 150, "Cr": 243, "S": 279}, "debye_temperature_of_the_mean_frequency_K": 480, "widest_gap_cm-1": 0, "zero_point_energy_meV_per_atom": 46.6, "vibrational_free_energy_meV_per_atom": {"50 K": 46, "100 K": 45, "200 K": 34, "298 K": 13, "600 K": -90, "1000 K": -285}, "vibrational_entropy_J_per_K_mol_atoms": {"50 K": 1.2, "100 K": 5.6, "200 K": 15.8, "298 K": 24.0, "600 K": 40.3, "1000 K": 52.7}, "isochoric_heat_capacity_J_per_K_mol_atoms": {"50 K": 3.2, "100 K": 10.3, "200 K": 18.9, "298 K": 21.9, "600 K": 24.1, "1000 K": 24.6}, "isochoric_specific_heat_at_298_K_J_per_g_K": 0.514, "mean_on_site_force_constant_N_per_m": {"Zn": 103, "Cr": 204, "S": 159}, "rms_displacement_along_one_axis_at_298_K_Å": {"Zn": 0.088, "Cr": 0.072, "S": 0.076}, "rms_displacement_along_one_axis_at_0_K_Å": {"Zn": 0.044, "Cr": 0.04, "S": 0.047}}, "ground_state": {"method": "r²SCAN", "program": "dft", "energy_above_hull_meV_per_atom": 0, "magnetic_order": "ferromagnetic"}, "notes_on_the_results": {"notes": ["The optical frequencies at Γ are without the shift of the longitudinal modes, which takes none above the highest.", "The zone's boundary is listed only where a wave doubles the cell. The softest mode there has 42% of its kinetic energy on S, 37% on Cr and 20% on Zn, and moves the atoms mostly across the wavevector.", "The spectrum has no gap wider than 6 cm⁻¹.", "The forces are those of its calculated ferromagnetic order at 0 K.", "The remaining notes are on the crystal's structure and ground state.", "The gap depends on the magnetic order: on the k-points of the final runs in r²SCAN, an order with opposed spins at +1.5 meV per Cr has a gap about 0.7 eV wider than the given order's.", "Without a U, the gap in r²SCAN of a compound with moments on an open d shell can be several times too narrow."]}, "run_times": {"this_property": ["r²SCAN single point (14 atoms, 6×6×6 k-mesh, spin-polarised): 35 s on 4 vCPUs (AMD EPYC).", "r²SCAN single point, 14 runs (spin-polarised): from 35 s (14 atoms, 6×6×6 k-mesh) to 3.0 min (28 atoms, 108 k-points) on 16 vCPUs, summing to 18 min.", "PBEsol+U single point, 2 runs (14 atoms, spin-polarised): 6 s (4×4×4 k-mesh) and 10 s (6×6×6 k-mesh) on 4 vCPUs (AMD EPYC).", "PBEsol+U relaxation (14 atoms, 4×4×4 k-mesh, spin-polarised, 5 steps): 12 s on 4 vCPUs (AMD EPYC).", "PBEsol+U single point with band energies, 2 runs (14 atoms, 6×6×6 k-mesh, spin-polarised): 8 s (bands at 2 k-points) and 12 s (bands at 20 k-points) on 4 vCPUs (AMD EPYC).", "PBEsol+U DFPT permittivity and Born charges with their ground state (14 atoms, 5×5×5 k-mesh, 8×8×8 k-mesh for the field's response in a reduced basis, spin-polarised): 2.1 min on 16 vCPUs (AMD EPYC).", "phonopy, phonon spectrum and thermal properties from given force constants (14 atoms): 3 s on 4 vCPUs (AMD EPYC).", "phonopy, phonon density of states from given force constants (14 atoms): 2 s on 4 vCPUs (AMD EPYC).", "phonopy, phonon dispersion from given force constants (14 atoms): 2 s on 4 vCPUs (AMD EPYC).", "Together these used 5.4 vCPU-hours."]}}